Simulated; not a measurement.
{"formula": "Cu2GeTeS2", "space_group": "Imm2", "property": "surface energy and band edges", "of": {"face": "(1 0 1)", "terminations": ["2 Cu, with Ge at 0.28 Å beneath it as cut", "TeS2, with Ge at 0.63 Å beneath it as cut"]}, "method": {"name": "r²SCAN on a slab", "program": "dft"}, "notes": ["The cut breaks 5.1 Cu–S (2.30 Å) and 2.6 Ge–Te (2.62 Å) bonds per nm², for the two new faces together.", "The slab's two sides differ, so its energy and stress are their means, and any pair of numbers is in the order of the terminations.", "The slab is bare and stoichiometric. A learned potential (PET-OMat) chose its cut.", "The values leave out spin–orbit coupling.", "The remaining notes are on the crystal's structure and ground state.", "r²SCAN puts Cu's and Ag's filled d levels too high, so such a compound's gap is typically 0.6 to 1.1 eV too narrow, and can close."], "caution": "Some of these results are doubtful; see the notes after them.", "structure": {"cell": {"a": 3.933, "b": 11.466, "c": 5.55}, "sites": [["Cu", "4d", 0, 0.3153, 0], ["Ge", "2a", 0, 0, 0.0869], ["Te", "2b", 0, 0.5, 0.2739], ["S", "4d", 0, 0.1706, 0.2858]], "relaxed_in": "r²SCAN", "starting_structure": "a calculated one, made by putting other elements into a structure from the Materials Project or the Crystallography Open Database and relaxing it with the learned potential PET-OMat", "slab": {"atoms": 42, "thickness_A": 22.5, "surface_cell": {"a": 6.67, "b": 6.67, "gamma": 118.6}}}, "values": {"mean_surface_energy_J_per_m2": null, "ionisation_energy_eV": null, "electron_affinity_eV": null}, "ground_state": {"method": "r²SCAN", "program": "dft", "energy_above_hull_meV_per_atom": 25, "magnetic_order": "none"}, "notes_on_the_results": {"notes": ["As cut, the slab seems to have an electric field inside, from a polar cut or from charge that passes between its sides, and it wasn't relaxed. Another termination of this face needn't have one. Such a field tilts a slab's levels, and makes its energy depend on its thickness. So its figures are unreliable, and none is given as a value."], "on_the_method": {"known_error": "None applies, since it gives no value."}}, "run_times": {"this_property": ["The learned potential PET-OMat, first guess at the structure, which DFT may not use (6 atoms): 9 s on 4 vCPUs (Intel Xeon).", "The learned potential PET-OMat, screening and relaxations of candidate slabs, 5 runs (at most 128 atoms): from 43 s (1 face) to 3.1 min (14 faces) on 16 vCPUs, summing to 6.7 min.", "r²SCAN single point, 14 runs: from 32 s (24 atoms, 48 k-points, cell with vacuum) to 6.5 min (72 atoms, 50 k-points, cell with vacuum) on 16 vCPUs, summing to 24 min.", "r²SCAN single point, 8 runs: from 10 s (6 atoms, 275 k-points) to 87 s (18 atoms, 48 k-points, cell with vacuum) on 4 vCPUs, summing to 5.1 min.", "r²SCAN relaxation in a fixed cell, 5 runs (cell with vacuum): from 20 s (18 atoms, 24 k-points, 4 steps) to 5.2 min (72 atoms, 21 k-points, 5 steps) on 16 vCPUs (Intel Xeon), summing to 10 min.", "r²SCAN single point with band energies (24 atoms, 48 k-points, bands at 33 k-points, cell with vacuum): 34 s on 16 vCPUs (Intel Xeon).", "r²SCAN single point with band energies, 2 runs (6 atoms, bands at 1 k-point): 14 s (135 k-points) and 20 s (144 k-points) on 4 vCPUs.", "HSE06 single point with band energies (6 atoms, 135 k-points, bands at 5 k-points): 26 s on 16 vCPUs (Intel Xeon).", "HSE06 single point, 2 runs (cell with vacuum): 41 s (18 atoms, 15 k-points) and 9.1 min (48 atoms, 8 k-points) on 16 vCPUs (Intel Xeon).", "Together these used 14 vCPU-hours.", "These runs were for 6 cuts of its faces together."]}}